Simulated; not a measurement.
{"formula": "Na2Cr(CO3)(PO4)", "space_group": "P2_1/m", "property": "band gap", "method": {"name": "HSE06, without phonons or spin–orbit coupling", "program": "dft", "known_error": "In our tests on 44 magnetic insulators of 3d metals, HSE06 missed the measured gap, mostly an edge of absorption, by 0.7 eV on average, and was usually too wide."}, "notes": ["Whether the gap is direct is judged in the zone of the magnetic cell, which is twice as large as the crystal's primitive cell and folds its bands.", "Excitations within a partly filled d shell can absorb light far below this gap.", "The remaining notes are on the crystal's structure and ground state.", "r²SCAN+U can choose the wrong magnetic order, or give one to a crystal that really has none."], "structure": {"cell": {"a": 5.14, "b": 6.442, "c": 8.869, "beta": 91.45}, "sites": [["Na", "4f", 0.2376, 0.01, 0.2663], ["Cr", "2e", 0.2128, 0.25, 0.8501], ["C", "2e", 0.2809, 0.25, 0.5818], ["P", "2e", 0.7146, 0.25, 0.0757], ["O", "2e", 0.0525, 0.25, 0.6428], ["O", "2e", 0.3176, 0.25, 0.4445], ["O", "2e", 0.4146, 0.25, 0.0481], ["O", "2e", 0.4695, 0.25, 0.6846], ["O", "2e", 0.8488, 0.25, 0.9224], ["O", "4f", 0.2036, 0.558, 0.8325]], "relaxed_in": "r²SCAN+U (U = 1 eV on Cr)", "starting_structure": "a calculated one from the Materials Project"}, "values": {"band_gap_eV": 5.3, "gap_type": "indirect, but nearly direct", "least_direct_gap_eV": 5.32, "sizes_of_the_largest_moments_within_atomic_spheres_μB": {"Cr": 2.49}}, "ground_state": {"method": "r²SCAN+U", "program": "dft", "energy_above_hull_meV_per_atom": 4, "band_gap_eV": 3.71, "magnetic_order": "antiferromagnetic"}, "run_times": {"this_property": ["HSE06 single point with band energies (48 atoms, 12 k-points, bands at 7 k-points, spin-polarised): 2.2 min on 32 vCPUs (Intel Xeon)."]}}